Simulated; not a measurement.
{"formula": "ZnSnAsP", "space_group": "I2_12_12_1", "property": "point defect", "of": {"defect": "C on P's site"}, "method": {"name": "r²SCAN supercell at one k-point, searched from several starting structures in PBEsol, corrected for its size, and set against HSE06's band edges", "program": "VASP 6.6.1, with our DFT code for the band edges and the permittivity, and pydefect 0.10.1 for the correction", "known_error": "Twenty-four acceptors' levels were 0.26 eV from measured ones on average, and mostly too deep; formation energies were 0.5 eV off for Schottky and Frenkel pairs, nearly all in halides, and a like calculation of neutral oxygen vacancies was 0.8 eV off."}, "notes": ["Charges from +1 to −1 were calculated, in a supercell of 48 atoms whose images lie 10.8 Å apart. There, at one mean-value k-point, away from Γ, VASP relaxed ten defect structures with PBEsol, and then, with r²SCAN, the best at each charge that the defect held. A relaxation stops, often at its first step in the second functional, once it is predicted to gain under 4 meV more in the first or 8 meV in the second, and that gain is counted. One that runs out of steps may have up to 50 meV left. The size correction (after Kumagai and Oba) uses a static permittivity of 14.1 to 14.3 by axis.", "Only the nearest neighbours are listed, so longer bonds may be left out."], "caution": "Some of these results are doubtful; see the notes after them.", "values": {"host_band_gap_eV": 1.14, "stable_charges": [0, -1], "transition_levels": [{"charges": "0/-1", "above_valence_band_eV": 0.02, "below_conduction_band_eV": 1.12, "kind": "shallow acceptor"}], "formation_energy_with_fermi_level_at_valence_band_top_eV": {"0": 2.95, "-1": 2.97}, "formation_energy_with_fermi_level_in_mid_gap_eV": 2.4, "growth_for_these_energies": {"favours_the_defect": "most", "chemical_potentials_from_elements_at_0_K_eV": {"C": 0.0, "P": -0.48}, "in_equilibrium_with": ["the phases into which the crystal would decompose, in its place", "elemental C", "elemental Sn", "solid ZnSnP₂ from the Materials Project", "solid Zn₃P₂ from the Materials Project"]}}, "structure": {"cell": {"a": 5.737, "b": 5.766, "c": 11.557}, "sites": [["Zn", "4c", 0, 0.25, 0.1164], ["Sn", "4c", 0, 0.25, 0.6236], ["As", "4a", 0.779, 0, 0.25], ["P", "4b", 0.25, 0.0169, 0]], "relaxed_in": "r²SCAN", "starting_structure": "a calculated one, made by putting other elements into a structure from the Materials Project or the Crystallography Open Database and relaxing it with the learned potential PET-OMat"}, "ground_state": {"method": "r²SCAN", "program": "our DFT code", "energy_above_hull_meV_per_atom": 5, "magnetic_order": "none"}, "notes_on_the_results": {"notes": ["Aligned by the mean electrostatic potential, HSE06's valence-band top lies 0.22 eV below r²SCAN's, and its conduction-band bottom 0.16 eV above r²SCAN's, whose gap is 0.75 eV with the supercell's settings. These values leave out spin–orbit coupling, which narrows the ground state's gap by 0.06 eV. Unless it is said below, a deep level stays put while those edges move, so its depth changes by that edge's shift.", "The level (0/−1) is shallow: no deeper state of its hole was found by a search that began in PBEsol, and a hydrogen-like model with a calculated band mass of 0.3 free-electron masses binds it by roughly 0.021 eV.", "At a charge of −1, it has 2 Zn at 2.05 Å and 2 Sn at 2.19 Å, where P had 2 Zn at 2.38 Å and 2 Sn at 2.54 Å.", "These energies put the crystal 5 meV per atom above its competing phases of other formulas, which is within the functional's error, so it is taken as level with them, which narrows the chemical potentials' range or fixes them.", "These numbers aren't settled, and are only for information. With the Fermi level at the valence-band top, the formation energy came out at 4.99 eV at a charge of +1.", "The remaining notes are on the crystal's structure and ground state.", "At its size, the gap in r²SCAN is typically 20 to 40% too narrow, by our tests, and can be under half the real one."]}, "run_times": {"this_property": ["Our DFT code, r²SCAN single point (8 atoms, 48 k-points): 7 s on 4 vCPUs (AMD EPYC).", "Our DFT code, HSE06 single point with band energies (8 atoms, 75 k-points, bands at 1 k-point): 56 s on 16 vCPUs (AMD EPYC).", "Our DFT code, r²SCAN single point with band energies (8 atoms, 5×5×5 k-mesh, bands at 4 k-points): 12 s on 4 vCPUs (AMD EPYC).", "Our DFT code, r²SCAN DFPT Γ-point phonons, permittivity and Born charges with their ground state (8 atoms, 200 k-points, further k-points of its own for the field's response): 6.9 min on 16 vCPUs (AMD EPYC).", "pydefect, finite-size charge corrections, 9 runs: 2 to 4 s each on 4 vCPUs, summing to 26 s.", "Its runs, timed or not, include those on the perfect crystal, and any on an element, but not those behind its hull of competing phases."]}}